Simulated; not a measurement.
{"film": "amorphous In–Mg oxide (In:Mg = 5:1)", "defect": "a proton", "series": "Protons in whole cells of amorphous oxides, from film to film", "method": "Plane-wave PAW DFT in our DFT code, at the one k-point (¼, ¼, ¼) and at the film's own fixed lattice. r²SCAN found the structures, with the middle of a smooth cutoff at 330 eV in the searches and then at 540 eV. HSE06, DD-PBE0 and HISS are single points at those structures, at 510 eV. DD-PBE0 has 1/ε∞ = 0.254 of exact exchange, by the film's calculated ε∞, and HISS is a double range-separated hybrid. An even number of electrons was relaxed without spin, and then tested for a lower magnetic state in r²SCAN, but not in the hybrids. \"HSE06, relaxed\" has each structure converged again in HSE06. The search alone was at the k-point (½, ½, ½). A site is named by the metals about its O in the perfect film. The proton was relaxed from three starts on every O, and from more on the lower ones, with no anneal of the film. The hydride was relaxed in holes throughout the cell, and again about the lowest. A minimum or a hop wasn't kept if its atoms that move over 0.5 Å are 20 or more, and form a chain across the cell, and so join their own images. A glass can relax for good when it's disturbed. So at low or limiting minima the defect was undone and the film relaxed, and any gain of over 0.05 eV was added back there, and at each minimum that is nearer to that film than to the first. That test can miss a gain, so a low site may still owe some of its depth to one. It can also find a gain that a form hadn't taken, which puts that form too high. At −1, H was also searched throughout the cell as a hydroxyl beside two electrons that metals trap, mostly by drawing two metals together as the O between them made way, or by making room for a lone pair on any Sn, Sb or Ge. That search was at (¼, ¼, ¼), and passed over any form whose undoing left the glass itself lower. Each such form has its own correction for images. It had no hops, so how fast it arises is unknown. Hops between those minima were then tried in rounds, the likeliest to carry the flow first, by nudged elastic bands or from guessed saddles, and each saddle was converged and relaxed down both sides. It gets the lesser of their gains, and lies no lower than either. A converged elastic band also joins its own ends, at its top, and a low one that failed to was run longer, with twice the images. A band can step over a narrow saddle or a gain, or pass through a minimum or a hop that spans the cell, and so may join its ends too low. The search paired only minima whose O lie within 3.5 Å in the perfect film, and tried at most two hops between two O. But the film can shift two O together, so a last stage also allowed pairs whose O lie further apart, and any hop that was guessed to be low. It tried those that were likely to lower the way across, in up to six rounds. The long-range barrier is the top of the lowest way that was found from a site to its own periodic image, over the cell's lowest site, without the zero-point energy. The diffusivity D is that of one defect in equilibrium on the whole periodic network, as the mean of three axes. The search aims at the lowest way in any direction, so D is often that of one channel, which repeats from cell to cell. Rates are from harmonic transition-state theory with quantum modes and no thermal expansion, times Skodje and Truhlar's tunnelling factor for a parabolic barrier. A prefactor is one saddle's rate divided by exp(−barrier/kT), so it includes the zero-point energy, which the barrier leaves out. Every method's rate has r²SCAN's prefactor, in which any other mode within 15 cm⁻¹ of zero counts as 15. The modes are the whole cell's, at the search's settings. A site's share of the time includes its vibrations' free energy, and a rate from the lowest site counts only for that site's share. Only the sites and saddles that matter most were converged at 540 eV, and have their own hybrids and modes. The rest keep the search's energies, moved as those moved on average, though a hybrid can reorder them by a few tenths of an eV. A step's free energy is never taken as lower than that of either end. Where unconverged minima more than halved D in that way, the weightiest were converged too. A missed hop would make D too low, and a missed deeper site too high. A real film also has rarer and deeper sites than one cell, and other defects that trap, so fewer defects should move more slowly there. A formation energy has the Fermi level at the same method's conduction edge, with the atoms at rest, counts O from ½O₂ and H from ½H₂, and has Kumagai and Oba's correction for a charge's images, as the mean over the cell's converged structures at that charge. The level is the Fermi level at which the lowest forms that were found at the two charges tie, wherever they lie in the cell. It's counted from that edge, so one in the gap is negative. D at the edge is for the Fermi level at the conduction edge, if the proton freely becomes the cell's lowest hydride or, where that was searched, its lowest hydroxyl beside two trapped electrons, which are assumed not to move. It counts H's own three modes in each. A hydride can in fact hop, which may raise it by several decades where the (+1/−1) level is in the gap, while a lower form at −1 would lower it. A metal counts as bonded to O and to H within 2.65 and 2.45 Å for In and 2.65 and 2.45 Å for Mg. A bond to O is broken or made if it passes that by 0.15 Å on both sides.", "film's_making": "The film is modelled by 6 cubic and periodic cells of 145 atoms, with no surface and no hydrogen of their own. They're fully oxidised (In at +3, Mg at +2), so no cation dopes them, and they have no carriers. A learned potential cooled each from a melt, at 30 K/ps from 1,900 to 700 K, at no pressure. Its cations began mixed at random, and cells so small can't show whether they would separate. 2 more of this film's cells were dropped for beginning to crystallise. r²SCAN relaxed the cells to zero pressure, though a cube keeps a shear stress, mostly of 1 to 2 GPa, and aged them: it put a vacancy (neutral, and +2) or a proton at each O, or a hydride beside each metal atom, relaxed, undid that and relaxed again, and kept forms that were over 0.04 eV lower with no O–O or metal–metal bond. A wider search can still find lower ones. A sputtered or ALD film isn't made so, and its structure may differ.", "known_errors": "The following tests are of the same methods in amorphous In–Ga–Zn oxides, and not in this film. In six cells of different compositions, r²SCAN's search went on with more starts at every O and about 70% more hops, but within its limits on which minima it pairs. That moved the barrier by at most 0.04 eV (3%), and D at 300 °C by at most 0.4 of a decade. An anneal by a learned potential, of 32 ps at up to 900 K, then led to a deeper site in two, by 0.12 and 0.18 eV (9 and 15% of the barrier, and about a decade in D), or in all six, by up to 0.5, if changes that span the cell count. In 14 cells the lowest site and the two weightiest saddles were converged again in a cell eight times as large, in r²SCAN at the lower cutoff and with no new search. The heights of 27 saddles moved by 0.12 eV (root mean square; 9% of the mean barrier), and by up to 0.3, while 1 didn't converge. None of those cells was of lowered density. Some of a site's depth in a hybrid may be a gain of the film's that r²SCAN lacks. The remaining tests were of single hops in such films. At the full cutoff and with opposite finite differences, 12 hops' r²SCAN prefactors moved by 0.08 of a decade (root mean square; 20%), but the harmonic approximation itself wasn't tested. At the same structures, 31 r²SCAN barriers differed in VASP by 0.05 eV (root mean square; 6%). Against the RPA at the same structures, 36 barriers of defects with H were on average 12% lower in r²SCAN, and 7 to 8% in HSE06 and DD-PBE0, while HISS's scattered by 12%. For 24 of bare vacancies, the root mean square difference was 5% in HSE06 and DD-PBE0, 10% in r²SCAN and 14% in HISS.", "lab_check": "Nothing that this method gives for defects in this film has been checked against measurements. Against six measured amorphous oxides with Sn or Mg, HSE06's gaps were on average 31% too narrow, and HISS's and DD-PBE0's 12 and 15% off (root mean squares). What follows is of the same method in oxides of In, Ga and Zn alone. For H⁺ in crystalline In₂O₃, HSE06's diffusivity at 450 °C was 6 times the measured one, within our bar of 30 times, but its activation energy was 44% (0.21 eV) too high, which misses our bar of 25%. In amorphous InGaZnO₄, HSE06's diffusivity (a geometric mean of eight cells) was off from four measured ones by a factor of 12 (from the logarithms' root mean square), within the bar of 30, being about 12 times too low at 100 °C and 19 times too high at 400. Its activation energy was 54% (0.44 eV) over the slope through those four, which misses the bar of 25%, and the other methods' were 46 to 68% over. The search was widened after the first comparison, in which HSE06 had a factor of 14 and 61%. The four are from one study, by way of a later paper's figure, of films rich in H whose ratio we took to be 1:1:1, and don't lie on one line: deuterium's slope up to 200 °C is 0.89 eV, and H's from 300 °C is 1.29. In crystalline ZnO, where we set no bar as measured slopes disagree, HSE06's diffusivity at 300 °C was about 85 times two measured ones, which traps may lower. Models of films' anneals and transistors' drift that were built on like calculations have missed their tests against measurements.", "cell": {"name": "cell 3", "atoms": "In50 Mg10 O85", "side_Å": 12.32, "film's_density_g/cm³": 6.47, "defects_per_cm³": "5e+20"}, "search": "387 relaxations and 367 tried hops (7 of them in the last stage) gave 323 minima and 279 saddles that were kept. Of those, 5 sites and 10 tops were converged at 540 eV and kept, which in r²SCAN at 300 °C have 97% of the defect's time and 82% of the resistance. The main ones are given.", "lowest_sites": [{"site": "O 84 (In3Mg)", "hydrogen": [{"nearest_O_Å": 0.97, "next_O_Å": 2.3, "between_those_O_Å": 2.84, "nearest_O's_metals": "Mg at 2.08 Å (5 O), In at 2.20 Å (6 O), In at 2.47 Å (6 O)", "Bader_charge_e": 0.59}], "film's_change": {"furthest_move": "O by 0.63 Å", "move_over_0.5_Å": "1 O", "bonds_broken": "1 In–O"}, "over_the_lowest_eV": {"r²SCAN": 0.0, "HSE06": 0.05, "DD-PBE0": 0.05, "HISS": 0.15, "HSE06, relaxed": 0.04}, "share_of_the_defect's_time_in_r²SCAN": {"100 °C": "85%", "400 °C": "61%"}}, {"site": "O 133 (In2Mg2)", "hydrogen": [{"nearest_O_Å": 0.991, "next_O_Å": 1.77, "between_those_O_Å": 2.76, "nearest_O's_metals": "Mg at 2.01 Å (4 O), Mg at 2.15 Å (5 O), In at 2.45 Å (6 O)", "Bader_charge_e": 0.59}], "film's_change": {"furthest_move": "Mg by 1.13 Å", "move_over_0.5_Å": "1 Mg, 2 In and 4 O", "bonds_broken": "5 In–O and 1 Mg–O", "bonds_made": "4 In–O and 1 Mg–O"}, "over_the_lowest_eV": {"r²SCAN": 0.03, "HSE06": 0.0, "DD-PBE0": 0.0, "HISS": 0.0, "HSE06, relaxed": 0.0}, "share_of_the_defect's_time_in_r²SCAN": {"100 °C": "7%", "400 °C": "8%"}}], "lowest_way_across_in_r²SCAN": {"steps": 13, "sites": "O 125 (In3Mg), O 95 (In4), O 109 (In4), O 132 (In3), O 84 (In3Mg), O 123 (In3Mg), O 133 (In2Mg2), O 93 (In2Mg2), O 125 (In3Mg)"}, "limiting_steps": [{"step": "the proton turns on its O", "top": "a saddle", "sites": ["In3Mg"], "H_moves_Å": 2.32, "film's_change": {"furthest_move": "In by 0.78 Å", "move_over_0.5_Å": "2 In, 1 Mg and 2 O", "bonds_broken": "2 In–O and 1 Mg–O", "bonds_made": "1 In–O and 1 Mg–O"}, "hydrogen": [{"nearest_O_Å": 0.969, "next_O_Å": 2.24, "between_those_O_Å": 2.78, "nearest_O's_metals": "Mg at 2.12 Å (5 O), In at 2.12 Å (4 O)", "Bader_charge_e": 0.54}], "atoms_within_3.5_Å_of_the_moving_H_xyz": "H 0.00 0.00 0.00; O 0.41 -0.13 0.87; O 1.19 -0.88 -1.68; O -1.21 0.44 -1.90; In 0.82 1.16 -1.81; In -0.53 -2.02 1.09; Mg -0.02 1.82 1.58; O 0.46 2.54 -0.27; O -1.99 1.55 1.11; O -2.57 -1.61 0.89; In 3.15 0.16 0.47; In -2.51 1.82 -0.98; In -0.15 -2.31 -2.43; O -0.23 -3.46 -0.33", "imaginary_wavenumber_cm⁻¹": 178, "over_the_lowest_site_eV": {"r²SCAN": 1.27, "HSE06": 1.39, "DD-PBE0": 1.4, "HISS": 1.6, "HSE06, relaxed": 1.36}, "prefactor_from_r²SCAN's_lowest_site_THz": {"100 °C": 41.0, "200 °C": 37.0, "300 °C": 35.0, "400 °C": 34.0}, "share_of_the_network's_resistance_in_r²SCAN": {"100 °C": "50%", "400 °C": "34%"}, "sets_the_barrier_in": ["r²SCAN", "HSE06", "DD-PBE0", "HSE06, relaxed"]}, {"step": "the proton turns on its O", "top": "a saddle", "sites": ["In3Mg"], "H_moves_Å": 2.16, "film's_change": {"furthest_move": "O by 0.68 Å", "move_over_0.5_Å": "1 O", "bonds_made": "1 In–O"}, "hydrogen": [{"nearest_O_Å": 0.973, "next_O_Å": 2.07, "between_those_O_Å": 2.77, "nearest_O's_metals": "Mg at 2.09 Å (5 O), In at 2.10 Å (5 O)", "Bader_charge_e": 0.54}], "atoms_within_3.5_Å_of_the_moving_H_xyz": "H 0.00 0.00 0.00; O 0.31 -0.01 -0.92; Mg -0.23 1.97 -0.54; O 0.80 1.11 1.56; O -1.58 -0.37 1.47; In 0.80 -0.99 1.89; In -0.38 -1.93 -1.42; O 0.56 -2.62 0.42; O -2.18 1.55 -0.94; O 2.81 -0.77 0.67; In -3.13 -0.09 0.15; O -2.56 -1.65 -1.21; In 3.03 0.15 -1.42; O 0.20 2.51 -2.36; O -0.82 3.30 0.73; O 2.70 2.09 -0.68", "imaginary_wavenumber_cm⁻¹": 276, "over_the_lowest_site_eV": {"r²SCAN": 1.29, "HSE06": 1.44, "DD-PBE0": 1.44, "HISS": 1.66, "HSE06, relaxed": 1.42}, "prefactor_from_r²SCAN's_lowest_site_THz": {"100 °C": 41.0, "200 °C": 36.0, "300 °C": 34.0, "400 °C": 33.0}, "share_of_the_network's_resistance_in_r²SCAN": {"100 °C": "23%", "400 °C": "13%"}}, {"step": "the proton moves to another O", "top": "a saddle", "sites": ["In4", "In3Mg"], "H_moves_Å": 2.19, "film's_change": {"furthest_move": "O by 0.66 Å", "move_over_0.5_Å": "4 O and 1 In", "bonds_broken": "3 In–O", "bonds_made": "1 In–O and 1 Mg–O"}, "hydrogen": [{"nearest_O_Å": 1.185, "next_O_Å": 1.33, "between_those_O_Å": 2.51, "nearest_O's_metals": "In at 2.13 Å (5 O), In at 2.18 Å (5 O), In at 2.29 Å (6 O)", "Bader_charge_e": 0.61}], "atoms_within_3.5_Å_of_the_moving_H_xyz": "H 0.00 0.00 0.00; O -1.09 -0.45 -0.05; O 1.20 0.55 0.17; In -1.80 1.01 1.32; In 2.24 -1.09 -0.64; O -0.80 2.60 0.19; In 1.67 0.14 2.29; O -0.35 0.81 2.74; In -2.12 -0.55 -1.98; Mg 1.16 2.76 0.63; O 2.19 -1.75 1.45; O -0.01 1.35 -2.92; O 1.22 -2.63 -1.45; In -2.51 -2.03 0.82", "imaginary_wavenumber_cm⁻¹": 988, "over_the_lowest_site_eV": {"r²SCAN": 1.36, "HSE06": 1.4, "DD-PBE0": 1.41, "HISS": 1.57, "HSE06, relaxed": 1.4}, "prefactor_from_r²SCAN's_lowest_site_THz": {"100 °C": 150.0, "200 °C": 52.0, "300 °C": 27.0, "400 °C": 18.0}, "share_of_the_network's_resistance_in_r²SCAN": {"100 °C": "12%", "400 °C": "6%"}, "sets_the_barrier_in": ["HISS"]}], "long-range_barrier_eV": {"r²SCAN": 1.27, "HSE06": 1.39, "DD-PBE0": 1.4, "HISS": 1.56, "HSE06, relaxed": 1.36}, "its_range_across_methods": {"eV": 0.29, "percent_of_their_mean": 21}, "that_barrier_plus_the_lowest_site's_formation_energy_eV": {"r²SCAN": -0.18, "HSE06": -0.07, "DD-PBE0": 0.24, "HISS": 0.29, "HSE06, relaxed": -0.03}, "level_(+1/−1)_between_the_lowest_forms,_with_H⁻_alone_at_−1,_from_the_conduction_edge_eV": {"r²SCAN": 1.46, "HSE06": 1.36, "DD-PBE0": 1.04, "HISS": 1.02, "HSE06, relaxed": 1.29}, "that_level_with_the_lower_of_H⁻_and_a_hydroxyl_beside_two_trapped_electrons_eV": {"r²SCAN": 1.16, "HSE06": 1.06, "DD-PBE0": 0.75, "HISS": 0.82, "HSE06, relaxed": 1.01}, "methods_agree_on_that_one's_sign": true, "note_on_it": "In r²SCAN it rests on a shallow trap, whose electrons the band may take in a larger cell.", "diffusivity": {"100 °C": {"log10_of_D_in_cm²/s": {"r²SCAN": -17.7, "HSE06": -18.5, "DD-PBE0": -18.6, "HISS": -20.7, "HSE06, relaxed": -18.4}, "range_in_decades": 3.0, "log10_of_D_at_the_edge": "the same", "proton's_over_deuteron's_in_r²SCAN": 1.4}, "200 °C": {"log10_of_D_in_cm²/s": {"r²SCAN": -14.1, "HSE06": -14.9, "DD-PBE0": -14.9, "HISS": -16.6, "HSE06, relaxed": -14.8}, "range_in_decades": 2.4, "log10_of_D_at_the_edge": "the same", "proton's_over_deuteron's_in_r²SCAN": 1.4}, "300 °C": {"log10_of_D_in_cm²/s": {"r²SCAN": -11.9, "HSE06": -12.5, "DD-PBE0": -12.5, "HISS": -13.9, "HSE06, relaxed": -12.4}, "range_in_decades": 2.0, "log10_of_D_at_the_edge": "the same", "proton's_over_deuteron's_in_r²SCAN": 1.4}, "400 °C": {"log10_of_D_in_cm²/s": {"r²SCAN": -10.3, "HSE06": -10.8, "DD-PBE0": -10.9, "HISS": -11.9, "HSE06, relaxed": -10.7}, "range_in_decades": 1.6, "log10_of_D_at_the_edge": "the same", "proton's_over_deuteron's_in_r²SCAN": 1.4}}, "Arrhenius_fit_of_D": {"activation_energy_eV": {"r²SCAN": 1.22, "HSE06": 1.28, "DD-PBE0": 1.29, "HISS": 1.45, "HSE06, relaxed": 1.27}, "log10_of_D0_in_cm²/s": {"r²SCAN": -1.1, "HSE06": -1.3, "DD-PBE0": -1.2, "HISS": -1.1, "HSE06, relaxed": -1.2}}, "notes": ["The defect was undone at 41 minima of charge +1, and the film gained under 0.05 eV at each."], "run_times": ["rough r²SCAN relaxations of a search, in our DFT code, 47 runs (145 atoms): 28 to 347 s each on 4 vCPUs (AMD EPYC, Intel Xeon).", "rough r²SCAN searches for saddles, from guesses or nudged elastic bands, with their descents, in our DFT code, 365 runs (146 atoms): 53 to 3,128 s each on 4 vCPUs (AMD EPYC, Intel Xeon).", "rough r²SCAN nudged elastic bands with twice the images, and their saddles and descents, in our DFT code (146 atoms): 316 s on 8 vCPUs (AMD EPYC).", "r²SCAN relaxation and single point, in our DFT code, 5 runs (146 atoms): 200 to 565 s each on 8 vCPUs (AMD EPYC, Intel Xeon).", "single points in HSE06, DD-PBE0, HISS, with the search for lower states, in our DFT code, 15 runs (146 atoms): 35 to 59 s each on one H100.", "HSE06 relaxation and single point, in our DFT code, 5 runs (146 atoms): 20 to 25 s each on one H100.", "the whole cell's rough r²SCAN force constants, by finite differences, in our DFT code, 5 runs (146 atoms): 1,382 to 2,995 s each on 16 vCPUs (AMD EPYC, Intel Xeon).", "the whole cell's rough r²SCAN force constants, by finite differences, in our DFT code, 10 runs (146 atoms): 106 to 148 s each on one H100.", "r²SCAN saddle search and single point, in our DFT code, 10 runs (146 atoms): 147 to 680 s each on 8 vCPUs (AMD EPYC, Intel Xeon).", "HSE06 saddle search and single point, in our DFT code, 10 runs (146 atoms): 29 to 45 s each on one H100.", "the molecule H₂ in each method, in our DFT code (2 atoms): 42 s on one H200."]}